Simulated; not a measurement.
{"formula": "Y2CrN4", "space_group": "P2_1/m", "property": "Seebeck coefficient against doping and temperature", "of": {"carriers": "electrons"}, "method": {"name": "Boltzmann equation at a constant relaxation time, on HSE06's bands with spin–orbit coupling, as our own script fitted them to its levels and r²SCAN's", "program": "The DFT code and BoltzTraP2 26.3.1", "known_error": "In our only tests with gaps over 1 eV in r²SCAN, on three oxides and TiCoSb, whose gaps reach 2.2 eV, it fell short of all 14 measured coefficients, typically by a third."}, "notes": ["BoltzTraP2 interpolated the bands from 379 k-points that symmetry leaves distinct, and misses further points near the edges by about 1 meV.", "Each mass is that of one parabolic band with as many electrons and the same conductivity or Seebeck coefficient.", "The values without an axis are for grains of all orientations side by side. In so low a symmetry the axes are the conductivity's principal ones, which are found anew at each doping and temperature.", "While one sign of carrier conducts, the coefficient depends on how the relaxation time changes with energy, and not on its length. The second set of values has scattering in proportion to the density of states, which in doped crystals missed measurements by more, nearly always falling short, and sometimes had the wrong sign.", "The highest power factor is sought among the dopings of 10¹⁷ to 10²¹ per cm³ that give the coefficient the carriers' own sign, and leave the Fermi level within 0.5 eV of the gap.", "Doping only moves the Fermi level in the static crystal's bands, which is crude at 10²¹ per cm³. Phonon drag and polarons are left out, and whether the crystal can be so doped or so heated isn't calculated.", "The remaining notes are on the crystal's structure and ground state.", "The gap in r²SCAN is typically 20 to 30% too narrow, by our tests."], "structure": {"cell": {"a": 5.474, "b": 5.429, "c": 6.606, "beta": 108.14}, "sites": [["Y", "2e", 0.2003, 0.25, 0.0369], ["Y", "2e", 0.273, 0.25, 0.5641], ["Cr", "2e", 0.7557, 0.25, 0.1989], ["N", "2e", 0.5513, 0.25, 0.3521], ["N", "2e", 0.586, 0.25, 0.936], ["N", "4f", 0.0323, 0.5055, 0.7427]], "relaxed_in": "r²SCAN", "starting_structure": "a calculated one from the Alexandria database"}, "values": {"net_doping_per_cm3": [1e+18, 1e+19, 1e+20, 1e+21], "seebeck_coefficient_microvolt_per_K": {"300 K": [-590, -392, -197, -49], "600 K": [-663, -465, -268, -90], "900 K": [-706, -507, -310, -124]}, "seebeck_coefficient_with_scattering_by_density_of_states_microvolt_per_K": {"300 K": [-563, -365, -174, -32], "600 K": [-633, -435, -239, -61], "900 K": [-670, -472, -274, -84]}, "seebeck_coefficient_by_axis_microvolt_per_K": {"best conducting": {"300 K": [-582, -384, -190, -45], "600 K": [-654, -456, -260, -84], "900 K": [-696, -497, -300, -123]}, "second": {"300 K": [-594, -396, -201, -49], "600 K": [-666, -468, -271, -90], "900 K": [-707, -509, -311, -113]}, "third": {"300 K": [-611, -412, -217, -59], "600 K": [-689, -490, -293, -113], "900 K": [-740, -542, -345, -161]}}, "conductivity_over_relaxation_time_1e18_per_ohm_m_s": {"300 K": [0.02, 0.2, 2.0, 20], "600 K": [0.02, 0.2, 2.0, 19], "900 K": [0.019, 0.19, 1.9, 18]}, "conductivity_over_relaxation_time_by_axis_1e18_per_ohm_m_s": {"best conducting": {"300 K": [0.03, 0.3, 3.0, 26], "600 K": [0.028, 0.28, 2.8, 25], "900 K": [0.026, 0.26, 2.6, 23]}, "second": {"300 K": [0.024, 0.24, 2.5, 26], "600 K": [0.025, 0.25, 2.5, 25], "900 K": [0.024, 0.24, 2.4, 22]}, "third": {"300 K": [0.005, 0.05, 0.54, 7.3], "600 K": [0.0061, 0.061, 0.63, 7.3], "900 K": [0.0067, 0.067, 0.68, 7.5]}}, "fermi_level_above_the_conduction_band_bottom_eV": {"300 K": [-0.12, -0.06, 0.01, 0.18], "600 K": [-0.28, -0.16, -0.03, 0.17], "900 K": [-0.46, -0.28, -0.1, 0.15]}, "conductivity_mass_in_electron_masses": {"300 K": [1.4, 1.4, 1.4, 1.4], "600 K": [1.4, 1.4, 1.4, 1.5], "900 K": [1.5, 1.5, 1.5, 1.6]}, "seebeck_mass_in_electron_masses": {"300 K": [2.1, 2.1, 2.0, 1.6], "600 K": [1.9, 1.9, 1.8, 1.6], "900 K": [1.7, 1.7, 1.7, 1.6]}, "highest_power_factor_over_relaxation_time_1e10_W_per_m_K2_s": {"300 K": 8.2, "600 K": 19, "900 K": 29}, "doping_at_that_power_factor_per_cm3": {"300 K": 2e+20, "600 K": 4e+20, "900 K": 6e+20}, "seebeck_coefficient_at_that_power_factor_microvolt_per_K": {"300 K": -152, "600 K": -155, "900 K": -164}, "gap_of_these_bands_eV": 2.21}, "ground_state": {"method": "r²SCAN", "program": "dft", "energy_above_hull_meV_per_atom": 75, "magnetic_order": "none"}, "notes_on_the_results": {"notes": ["The bands are r²SCAN's, corrected by a fit to HSE06's own levels at 40 k-points. Near the edges the fit misses a point that is left out of it by about 4 meV, on average.", "The bands have a gap of 2.21 eV, against a gap of 1.45 eV in r²SCAN with spin–orbit coupling.", "Within 0.3 eV of their bottom, the conduction bands have minima at Γ (one valley)."]}, "run_times": {"this_property": ["r²SCAN+SOC single point with band energies, 6 runs (14 atoms, 60 k-points): from 9 s (bands at 10 k-points) to 24 s (bands at 87 k-points) on 16 vCPUs (AMD EPYC), summing to 1.8 min.", "Gaussian-process model of a hybrid's correction to the bands, 3 runs: 2 to 3 s each on 4 vCPUs (AMD EPYC), summing to 7 s.", "HSE06+SOC single point with band energies, 2 runs (14 atoms, 3×3×3 k-mesh, light settings): 68 s (bands at 12 k-points) and 90 s (bands at 18 k-points) on 16 vCPUs (AMD EPYC).", "BoltzTraP2, band interpolation and Boltzmann transport (14 atoms, 10 bands, 379 irreducible k-points): 8 s on 4 vCPUs (AMD EPYC).", "BoltzTraP2, band interpolation and search for valleys (14 atoms, 10 bands, 379 irreducible k-points): 4 s on 4 vCPUs (AMD EPYC).", "Together these used 72 vCPU-minutes."]}}